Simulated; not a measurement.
{"formula": "Sr2GaAlTe5", "space_group": "Cmc2_1", "property": "refractive index and optical absorption", "method": {"name": "r²SCAN+rVV10 by independent particles, moved to HSE06's gap, without excitons, local fields, phonons or spin–orbit coupling", "program": "dft", "known_error": "In our tests on 54 crystals with direct gaps over 1.2 eV, it missed the refractive index measured below the gap by 3% on average, while Abbe numbers were about a quarter too high, and absorption near the edge was often only half the measured."}, "notes": ["If p, d or f levels of Te form a band edge, spin–orbit coupling mixes them, which can brighten a weak or forbidden transition, though not one that parity forbids, and can shrink the spread between polarisations.", "The onsets share the error of HSE06's gap. In our tests on 150 semiconductors to which it gave 1 to 4 eV, HSE06 missed the measured gap by 0.3 eV on average, and was up to about 1 eV too narrow in ionic ones.", "Coordinates of k are in the reciprocal axes of the conventional cell.", "The remaining notes are on the crystal's structure and ground state.", "Without spin–orbit coupling, a narrow gap in r²SCAN+rVV10 of a compound of Sb, Te, Hg or Tl can be too wide as well as too narrow.", "With spin–orbit coupling a gap in r²SCAN+rVV10 is usually too narrow, so it needn't be nearer the real one than the gap without."], "caution": "Some of these results are doubtful; see the notes after them.", "values": {"refractive_index_at_long_wavelengths": 2.87, "electronic_permittivity": 8.22, "refractive_index_at_589_nm": 3.27, "refractive_index_at_589_nm_by_polarisation": {"along a": 3.27, "along b": 3.05, "along c": 3.5}, "birefringence_at_long_wavelengths": 0.247, "birefringence_at_589_nm": 0.45, "abbe_number": null, "onset_of_direct_absorption_at_1_per_μm_eV": 1.56, "onset_above_band_gap_eV": 0.3, "onset_of_direct_absorption_at_10_per_μm_eV": 2.34, "direct_absorption_at_589_nm_per_μm": 4.9, "efficiency_of_an_ideal_solar_cell_0.5_μm_thick_by_direct_absorption_percent": 26.3}, "structure": {"cell": {"a": 4.189, "b": 20.426, "c": 13.276}, "sites": [["Sr", "4a", 0, 0.1146, 0], ["Sr", "4a", 0, 0.1203, 0.3824], ["Ga", "4a", 0, 0.4341, 0.2291], ["Al", "4a", 0, 0.2294, 0.6568], ["Te", "4a", 0, 0.0417, 0.6167], ["Te", "4a", 0, 0.2806, 0.0164], ["Te", "4a", 0, 0.3105, 0.2937], ["Te", "4a", 0, 0.3558, 0.6886], ["Te", "4a", 0, 0.4943, 0.3995]], "relaxed_in": "r²SCAN+rVV10", "starting_structure": "a calculated one from the Alexandria database"}, "ground_state": {"method": "r²SCAN+rVV10", "program": "dft", "energy_above_hull_meV_per_atom": 72, "magnetic_order": "none"}, "notes_on_the_results": {"notes": ["Every transition is moved up by 0.34 eV, which makes the least direct gap 1.33 eV, as in HSE06. The band gap in HSE06 is 1.25 eV, and without phonons nothing is absorbed between the two.", "The transition across r²SCAN+rVV10's least direct gap, at the zone-boundary point k = (0, 1, 0), is weak: its Kane energy 2|p|²/m is 0.46 eV, as a mean over polarisations (1.4 along a, 0.00 along b and 0.00 along c). The first transition at that point whose mean Kane energy is 1 eV or more lies 0.30 eV higher.", "Some polarisation reaches 1 per μm at 1.33 eV, and at 1.83 eV all of them do, a spread of 0.50 eV. By axis, it is first reached at 1.33 eV along a, 1.83 eV along b and 1.47 eV along c. In between, the strongest absorption falls back to 1.3 per μm, at 1.51 eV.", "Up to 8 eV, the mean ε₂, smoothed by 0.1 eV, has a peak of 13 at 4.9 eV.", "Light of 589 nm lies above the direct gap, so the index there is the real part of a complex one, which we haven't tested and which can change fast with the wavelength. The mean index rises by 0.0369 from 656 to 486 nm, for an Abbe number of 61.7, which doesn't count, since the crystal absorbs at or near those wavelengths.", "Sunlight (AM1.5G) offers 37.4 mA/cm² above the band gap of 1.25 eV, of which a film 500 nm thick on a mirror, with no reflection at its front, absorbs 30.0 by direct transitions. With only the radiative loss of a perfect absorber with that gap, a film's efficiency would be 26.3%.", "Spin–orbit coupling, which is left out, narrows the least direct gap by 0.26 eV, and may move the onsets by as much. The absorption at 589 nm could then be much stronger."]}, "run_times": {"this_property": ["HSE06 single point with band energies (18 atoms, 24 k-points, bands at 5 k-points): 30 s on 32 vCPUs (AMD EPYC).", "r²SCAN+rVV10 single point with independent-particle optics (18 atoms, 81 k-points, 235 bands, k·p interpolation between the k-points): 78 s on 16 vCPUs (AMD EPYC).", "r²SCAN+rVV10 single point with independent-particle optics (18 atoms, 81 k-points, 1 k-point for the optics, 50 empty bands): 43 s on 16 vCPUs (AMD EPYC).", "Together these used 48 vCPU-minutes."]}}